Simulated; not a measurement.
{"formula": "C9H9BrO3", "space_group": "P2_1", "property": "orbital make-up of the electronic states", "method": {"name": "r²SCAN+rVV10, with Löwdin's projections of the states", "program": "our DFT code", "known_error": "In our tests on 61 crystals, our DFT code and VASP agreed within 0.05 eV on a centre and 1 point on a share nine times in ten, but another choice of orbitals often changes a share by 10 to 60% of itself, and typically moves a centre by 0.1 eV, or by 0.3 for an early metal's d and 0.7 for a metal's p."}, "notes": ["Our DFT code projects the states on free atoms' orbitals, made orthogonal by Löwdin's method, and our own script averages over energy, so counts and shares are approximate.", "A shell's centre is the mean energy of the middle 80% of its filled states, over all its element's atoms, and its marks are the means around their 10% and 90% points. Its count includes its share of the bonds, so a formally empty shell has one too.", "What a shell has below the lowest energy that is counted, as in the 2s bands of N, O and F, is left out, so its count can be short.", "Energies are from the valence-band top, and states are counted down to −12 eV. A shell may have gaps between its marks, so its centre is a mean and needn't be a level. Weight in a distant band can pull a mark far out, and the centre too.", "The shares of the highest filled and the lowest empty state are means over any states that are degenerate with them. Those within 0.3 eV can differ, since a flatter band nearby can outweigh that state.", "The rest of the states lies in shells that aren't named, such as most elements' outer s, or in no orbital, as between the atoms.", "These states are calculated without spin–orbit coupling, which would split Br 4p.", "The remaining notes are on the crystal's structure and ground state.", "In a crystal of molecules, the gap in r²SCAN+rVV10 was typically 35 to 45% narrower than by G₀W₀ in our tests."], "structure": {"cell": {"a": 6.524, "b": 4.694, "c": 14.896, "beta": 101.44}, "sites": [["C", "2a", 0.0193, 0, 0.3869], ["C", "2a", 0.1996, 0.8677, 0.0728], ["C", "2a", 0.2057, 0.4233, 0.6551], ["C", "2a", 0.2405, 0.7384, 0.1579], ["C", "2a", 0.3435, 0.5124, 0.5888], ["C", "2a", 0.3448, 0.0642, 0.0532], ["C", "2a", 0.4205, 0.7928, 0.223], ["C", "2a", 0.4377, 0.4911, 0.7985], ["C", "2a", 0.4757, 0.6271, 0.8834], ["H", "2a", 0.0364, 0.23, 0.3954], ["H", "2a", 0.0667, 0.8988, 0.4537], ["H", "2a", 0.0584, 0.8206, 0.0233], ["H", "2a", 0.1211, 0.9279, 0.3416], ["H", "2a", 0.2218, 0.1926, 0.6648], ["H", "2a", 0.3165, 0.1723, -0.0125], ["H", "2a", 0.3636, 0.781, 0.8981], ["H", "2a", 0.447, 0.6784, 0.2873], ["H", "2a", 0.5014, 0.8199, 0.5533], ["O", "2a", 0.2573, 0.5668, 0.7402], ["O", "2a", 0.3615, 0.3564, 0.5249], ["O", "2a", 0.4251, 0.7671, 0.6032], ["Br", "2a", 0.0433, 0.4798, 0.1902]], "relaxed_in": "r²SCAN+rVV10", "starting_structure": "a measured one from the Crystallography Open Database"}, "values": {"filled_shells": {"C 2p": {"electrons_per_atom": 2.7, "centre_eV": -5.08, "lower_mark_eV": -9.2, "upper_mark_eV": -1.2}, "H 1s": {"electrons_per_atom": 0.6, "centre_eV": -5.65, "lower_mark_eV": -9.8, "upper_mark_eV": -3.3}, "O 2p": {"electrons_per_atom": 4.4, "centre_eV": -4.87, "lower_mark_eV": -9.1, "upper_mark_eV": -1.9}, "Br 4p": {"electrons_per_atom": 5.0, "centre_eV": -2.34, "lower_mark_eV": -5.4, "upper_mark_eV": -0.9}}, "shares_within_0.3_eV_of_the_valence_band_top_percent": {"C 2p": 68, "O 2p": 16, "Br 4p": 13, "H 1s": 1, "the rest": 1}, "shares_within_0.3_eV_of_the_conduction_band_bottom_percent": {"C 2p": 66, "O 2p": 22, "H 1s": 3, "Br 4p": 1, "the rest": 8}, "shares_of_the_highest_filled_state_percent": {"C 2p": 66, "Br 4p": 19, "O 2p": 13, "H 1s": 1, "the rest": 1}, "shares_of_the_lowest_empty_state_percent": {"C 2p": 78, "O 2p": 11, "H 1s": 2, "Br 4p": 1, "the rest": 8}}, "ground_state": {"method": "r²SCAN+rVV10", "program": "our DFT code", "energy_above_hull_meV_per_atom": 218, "magnetic_order": "none"}, "notes_on_the_results": {"notes": ["The remaining notes are on the crystal's structure and ground state.", "Its volume ends 9% smaller than in the measured structure from which it began. The calculation leaves out thermal and zero-point expansion."]}, "run_times": {"this_property": ["Our DFT code, r²SCAN+rVV10 single point with density of states (44 atoms, 72 k-points, 432-point k-mesh for the density of states): 92 s on 16 vCPUs (AMD EPYC)."]}}